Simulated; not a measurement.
{"material": "amorphous Co₇₁B₂₂Zr₇", "nominal_atomic_percent": {"B": 22.0, "Co": 71.0, "Zr": 7.0}, "how_its_cells_were_made": "The learned potential PET-OMat-S 1.0 cooled 4 melts of about 100 atoms (starting temperature 2500 to 2800 K) at 70 to 76 K/ps, with its pressure corrected to DFT's, to 45% of their starting temperature, and then to 300 K in a few ps. VASP, in r²SCAN at one k-point, with collinear spin from a ferromagnetic start, then relaxed each glass's atoms and volume at 0 K. So fast a quench leaves more disorder than a real glass has, and the composition may really crystallise or unmix.", "cell": "Number 1 of 4. One cell's values scatter about the glass's.", "atoms_in_the_cell": {"B": 22, "Co": 70, "Zr": 7}, "structure": {"method": "A learned potential's quench, relaxed in r²SCAN by VASP.", "cubic_cell_side_angstrom": 10.092, "positions_angstrom": {"B": [[7.15, 6.53, 8.88], [0.27, 1.35, 4.15], [7.78, 7.55, 5.93], [1.47, 3.19, 1.0], [6.88, 4.76, 9.34], [7.88, 4.4, 5.59], [4.52, 0.64, 1.32], [9.54, 6.0, 3.43], [4.46, 9.54, 5.21], [3.03, 9.97, 2.08], [3.32, 5.63, 2.57], [6.76, 3.4, 3.08], [2.25, 6.71, 9.88], [1.22, 2.24, 6.99], [3.54, 7.98, 9.96], [7.73, 0.64, 5.51], [7.15, 2.15, 0.54], [4.24, 3.39, 5.63], [2.7, 3.97, 4.95], [5.21, 8.71, 3.77], [9.45, 0.67, 1.97], [0.5, 8.34, 7.36]], "Co": [[3.82, 7.31, 7.94], [2.6, 6.01, 6.13], [9.57, 1.43, 5.9], [8.49, 0.76, 0.09], [9.57, 3.01, 0.21], [8.87, 7.1, 7.69], [4.61, 7.53, 5.61], [9.61, 8.91, 1.35], [4.66, 9.58, 7.3], [7.57, 5.27, 3.29], [8.81, 10.03, 3.83], [7.96, 7.69, 3.7], [4.1, 5.33, 4.36], [9.63, 9.35, 8.8], [1.27, 5.54, 4.22], [8.76, 5.42, 9.59], [4.64, 0.45, 3.38], [0.5, 2.35, 2.51], [5.27, 3.89, 0.16], [4.49, 8.68, 1.71], [5.35, 1.3, 5.77], [8.94, 9.08, 6.22], [1.31, 6.48, 7.96], [2.94, 1.87, 2.1], [2.66, 3.6, 6.86], [8.76, 3.29, 4.21], [5.24, 4.67, 2.39], [6.13, 3.82, 5.01], [1.72, 3.0, 8.98], [5.65, 2.21, 1.85], [1.01, 0.24, 7.24], [6.79, 1.58, 4.03], [0.65, 7.22, 5.74], [3.07, 4.34, 0.84], [4.76, 5.34, 6.67], [1.48, 6.18, 1.82], [9.62, 1.75, 8.26], [7.23, 5.11, 7.33], [0.24, 7.84, 3.31], [1.98, 8.42, 1.16], [0.77, 9.52, 5.05], [5.6, 8.21, 9.59], [9.75, 4.49, 2.09], [3.79, 9.89, 9.69], [6.58, 9.13, 5.2], [0.9, 3.15, 4.99], [4.38, 2.89, 3.69], [0.92, 4.98, 9.96], [5.79, 1.02, 9.76], [6.3, 7.56, 7.35], [0.2, 7.31, 9.87], [6.55, 6.37, 0.93], [2.59, 8.71, 6.38], [6.46, 6.19, 5.19], [7.64, 2.94, 8.88], [2.0, 8.67, 8.75], [3.06, 1.17, 7.87], [8.91, 5.99, 5.32], [8.83, 6.68, 1.63], [3.08, 5.02, 8.67], [8.22, 2.13, 2.22], [7.6, 2.54, 6.45], [5.26, 5.81, 8.9], [7.45, 4.1, 1.15], [5.58, 6.91, 3.08], [2.27, 3.9, 3.0], [7.98, 8.07, 9.86], [4.06, 6.45, 0.94], [1.14, 0.02, 2.82], [3.64, 2.19, 10.02]], "Zr": [[7.25, 0.09, 7.88], [9.88, 4.3, 7.23], [6.89, 9.65, 1.89], [2.83, 7.96, 3.73], [5.21, 2.94, 7.81], [2.66, 1.29, 5.03], [1.22, 0.73, 0.19]]}}, "density": {"method": "The volume that VASP's r²SCAN gave after the learned potential's quench.", "known_error": "Against 31 measured amorphous metals it was 3% high on average, and its root-mean-square error in a change was 9%.", "g_per_cm3": 8.08}}